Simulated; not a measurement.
{"formula": "Mn2VGe", "space_group": "Fm-3m", "property": "surface energy and work function", "of": {"face": "(1 1 1)", "terminations": ["half a plane of Mn, with Ge at 0.87 Å beneath it as cut", "half a plane of Mn, with V at 0.88 Å beneath it as cut"]}, "method": {"name": "r²SCAN on a slab", "program": "dft", "known_error": "In our r²SCAN tests on four faces of Fe and Ni, work functions were 0.25 to 1.0 eV too low, and Fe's mean surface energy matched measurement; other magnets' are untested."}, "notes": ["The slab was started in the crystal's magnetic order, and no other was tried at the face.", "The surface stress is rough: in our test on one face of a metal, it went from 0.8 to 1.9 N/m with the mesh and the thickness.", "The moments are sizes, for each element's outermost atoms, however deep those lie. Each is within a sphere whose radius is about 0.4 of its atom's shortest bond, so a change in that bond at the face changes the value by that alone.", "The cut leaves half of one plane on each side, and a face that ends in a whole plane can have very different values.", "The cut breaks 18.9 Mn–Ge (2.62 Å), 18.9 Mn–Mn (3.03 Å), 18.9 Mn–V (2.62 Å) and 18.9 V–Ge (3.03 Å) bonds per nm², for the two new faces together.", "The slab's two sides differ, so its energy and stress are their means, and any pair of numbers is in the order of the terminations.", "The slab is bare and stoichiometric. A learned potential (PET-OMat) chose its cut and starting positions, from which r²SCAN relaxed it, with its middle held. A reconstruction may have been missed, and no other thickness was tried.", "The remaining notes are on the crystal's structure and ground state.", "r²SCAN can give a metal moments that are too large, or that the real one lacks, and can choose the wrong order.", "r²SCAN's large moments on Mn made several metals' volumes over 5% too large in our tests."], "structure": {"cell": {"a": 6.057}, "sites": [["Mn", "8c", 0.25, 0.25, 0.25], ["V", "4a", 0, 0, 0], ["Ge", "4b", 0.5, 0.5, 0.5]], "relaxed_in": "r²SCAN", "starting_structure": "a calculated one from the Materials Project", "slab": {"atoms": 24, "thickness_A": 10.5, "surface_cell": {"a": 4.28, "b": 7.42, "gamma": 90.0}}}, "values": {"mean_surface_energy_J_per_m2": 1.75, "work_function_eV": [3.87, 4.03], "mean_tensile_surface_stress_averaged_over_directions_N_per_m": 1.3, "outer_atoms_move_out_from_slab_middle_A": [{"Mn": -0.19}, {"Mn": -0.05}], "moment_within_spheres_of_topmost_atoms_μB": [{"Mn": 3.77, "V": 1.85}, {"Mn": 4.09, "V": 2.29}], "their_moment_within_spheres_in_the_crystal_μB": [{"Mn": 3.48, "V": 1.89}, {"Mn": 3.48, "V": 1.89}]}, "ground_state": {"method": "r²SCAN", "program": "dft", "energy_above_hull_meV_per_atom": 0, "magnetic_order": "ferrimagnetic"}, "notes_on_the_results": {"notes": ["Another cut of this face gives 1.76 J/m², as the mean of its two sides."]}, "run_times": {"this_property": ["The learned potential PET-OMat, first guess at the structure, which DFT may not use (4 atoms): 7 s on 4 vCPUs (Intel Xeon).", "The learned potential PET-OMat, screening and relaxations of candidate slabs, 3 runs (at most 96 atoms): from 20 s (1 face) to 79 s (8 faces) on 16 vCPUs, summing to 2.1 min.", "r²SCAN relaxation in a fixed cell, 3 runs (spin-polarised, cell with vacuum): from 19 s (12 atoms, 81 k-points, 5 steps) to 3.0 min (24 atoms, 45 k-points, 6 steps) on 16 vCPUs, summing to 4.5 min.", "r²SCAN relaxation in a fixed cell (16 atoms, 81 k-points, spin-polarised, cell with vacuum, 4 steps): 71 s on 4 vCPUs (Intel Xeon 6975P-C).", "r²SCAN single point, 5 runs (spin-polarised): from 58 s (16 atoms, 169 k-points, cell with vacuum) to 3.1 min (20 atoms, 117 k-points, cell with vacuum) on 4 vCPUs (Intel Xeon), summing to 9.9 min.", "r²SCAN single point, 3 runs (spin-polarised): from 15 s (12 atoms, 169 k-points, cell with vacuum) to 2.7 min (24 atoms, 104 k-points, cell with vacuum) on 16 vCPUs (Intel Xeon), summing to 4.2 min.", "Together these used 3.6 vCPU-hours.", "These runs were for 4 cuts of its faces together."]}}